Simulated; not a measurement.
{"formula": "YAl3(BO3)4", "space_group": "R32", "property": "point defect", "of": {"defect": "B on Al's site"}, "method": {"name": "HSE06 supercell at one k-point, with the atoms held where r²SCAN left them after a search in PBEsol, and corrected for its size", "program": "VASP 6.6.1, with our DFT code for the band gap and the permittivities, and pydefect 0.10.1 for the correction", "known_error": "This sort of defect wasn't checked systematically, but donors' levels deeper than 0.1 eV were 0.3 eV from measured ones on average, and anion vacancies' 0.5 eV."}, "notes": ["Charges from +4 to −2 were calculated, in a supercell of 120 atoms whose images lie 11.0 Å apart. There, at one mean-value k-point, away from Γ, VASP relaxed 25 defect structures with PBEsol, and then, with r²SCAN, the best at each charge that the defect held. A relaxation stops, often at its first step in the second functional, once it is predicted to gain under 4 meV more in the first or 8 meV in the second, and that gain is counted. One that runs out of steps may have up to 50 meV left. The size correction (after Kumagai and Oba) uses a static permittivity of 9.8 to 10.9 by axis.", "VASP then ran HSE06 on six of the defect's structures and on the perfect cell, with the atoms held. Those are the states that were stable in r²SCAN or might become so, and the hybrid hasn't tested any other charge. The valence-band top is the perfect cell's highest level, moved by r²SCAN's step from its k-point to the true top, and the gap of 7.4 eV is HSE06's by our DFT code.", "An electron that might trap itself beside it wasn't sought. This B has no valence electron left to give once the defect's charge is 0, so at +2 the further holes are on the host's atoms. Only the nearest neighbours are listed, so longer bonds may be left out.", "The remaining notes are on the crystal's structure and ground state.", "The gap in r²SCAN is typically 20 to 30% too narrow, by our tests."], "caution": "Some of these results are doubtful; see the notes after them.", "structure": {"cell": {"a": 9.286, "c": 7.225}, "sites": [["Y", "3a", 0, 0, 0], ["Al", "9d", 0.4442, 0, 0], ["B", "3b", 0, 0, 0.5], ["B", "9e", 0.557, 0, 0.5], ["O", "9e", 0.1488, 0, 0.5], ["O", "9e", 0.4087, 0, 0.5], ["O", "18f", 0.0331, 0.816, 0.1881]], "relaxed_in": "r²SCAN", "starting_structure": "a calculated one from the Materials Project"}, "values": {"host_band_gap_eV": 7.37, "stable_charges": null, "transition_levels": [{"charges": "+3/+2", "above_valence_band_eV": null, "below_conduction_band_eV": null}, {"charges": "+2/0", "above_valence_band_eV": null, "below_conduction_band_eV": null}, {"charges": "0/-1", "above_valence_band_eV": 6.36, "below_conduction_band_eV": 1.01}, {"charges": "-1/-2", "above_valence_band_eV": 6.47, "below_conduction_band_eV": 0.89}]}, "ground_state": {"method": "r²SCAN", "program": "our DFT code", "energy_above_hull_meV_per_atom": 0, "magnetic_order": "none"}, "notes_on_the_results": {"notes": ["The study in r²SCAN has these doubts. At a charge of +1, but for the move of the valence-band top to HSE06's, holes are bound hardly more deeply than in the perfect crystal, if at all, and may lie on the host. So that charge isn't counted. Whether a charge more positive than 0 is stable isn't known, since that turns on an energy that this method can't give. The hybrid ran only on its structures, so a level beside a charge of +1 isn't settled here either.", "As the Fermi level rises through the gap, the defect's charge seems to go from +3 to +2, then 0, then −1, then −2. (+3/+2) isn't settled, and came out 0.66 eV above the valence-band top and 6.71 eV below the conduction-band bottom. (+2/0) isn't settled, and came out 1.14 eV above the valence-band top and 6.22 eV below the conduction-band bottom. It takes more than one electron at once, but there the charge +1 lies 0.05 eV higher, so near that a negative U isn't shown. (0/−1) lies 6.36 eV above the valence-band top and 1.01 eV below the conduction-band bottom. (−1/−2) lies 6.47 eV above the valence-band top and 0.89 eV below the conduction-band bottom.", "Counting from the valence-band top, the study from r²SCAN's energies, in the same gap, has (+3/+1) at 0.84 eV; (+1/0) at 1.32 eV; (0/−1) at 6.31 eV; (−1/−2) at 6.57 eV. Not all of that study's levels are settled.", "At a charge of 0, it has 3 O at 1.38 to 1.41 Å, where Al had 6 O at 1.86 to 1.93 Å (of which 3 O are now 2.63 to 2.92 Å away), and lies 1.0 Å off the site. At a charge of −1, with one unpaired electron and 74% of the atoms' spin on one B and one Y, it has 3 O at 1.39 Å, where Al had 6 O at 1.86 to 1.93 Å (of which 3 O are now 2.64 to 2.98 Å away), and lies 1.1 Å off the site. At a charge of −2, it has 3 O at 1.35 to 1.43 Å, where Al had 6 O at 1.86 to 1.93 Å (of which 3 O are now 2.66 to 2.99 Å away), and lies 1.1 Å off the site. At a charge of +2, it has 4 O at 1.46 to 1.52 Å, where Al had 6 O at 1.86 to 1.93 Å (of which 2 O are now 2.42 to 2.89 Å away), and lies 0.7 Å off the site, and 2 O atoms have moved 1.0 to 1.3 Å towards the defect's site, and two O have formed a bond of 1.46 Å. At a charge of +3, with one unpaired electron and 64% of the atoms' spin on one O, it has 4 O at 1.45 to 1.52 Å, where Al had 6 O at 1.86 to 1.93 Å (of which 2 O are now 2.43 to 2.87 Å away), and lies 0.7 Å off the site, and one O atom has moved 1.4 Å towards the defect's site, and two O have formed a bond of 1.46 Å.", "At a charge of +1, HSE06 leaves a force of 1.1 eV/Å, net of any in the perfect cell, on an atom of a localised state that misses being stable by 0.05 eV, so that state might gain up to some tenths of an eV by relaxing.", "The charge −1 is stable by only 0.05 eV, which is within this method's error, so it may not be stable at all. In the study in r²SCAN, the last electron at a charge of −1 and −2 is bound hardly more deeply, if at all, than one that traps itself in the perfect crystal, which gains 1.07 eV with its self-interaction avoided. So it may belong or pass to the host, and those charges may not be stable. HSE06 often makes so wide a gap too narrow, by a few tenths of an eV or, in the widest, by over 2 eV, so levels may lie further from one edge or both than is given, and one just inside the true gap may be missed."]}, "run_times": {"this_property": ["Our DFT code, r²SCAN single point (20 atoms, 4×4×4 k-mesh): 9 s on 4 vCPUs (AMD EPYC).", "Our DFT code, HSE06 single point with band energies (20 atoms, 28 k-points, bands at 4 k-points): 42 s on 16 vCPUs (AMD EPYC).", "Our DFT code, r²SCAN single point with band energies (20 atoms, 100 k-points, bands at 4 k-points): 10 s on 4 vCPUs (AMD EPYC).", "Our DFT code, r²SCAN DFPT Γ-point phonons, permittivity and Born charges with their ground state (20 atoms, 4×4×4 k-mesh, further k-points of its own for the field's response): 20 s on 16 vCPUs (AMD EPYC).", "pydefect, finite-size charge corrections, 33 runs: 2 to 4 s each on 4 vCPUs, summing to 77 s.", "Its runs, timed or not, include those on the perfect crystal, and the semilocal search for the defect's structures."]}}